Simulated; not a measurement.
{"series": "Ions by the loss of X from RuCl2X, in the gas", "what_changes": "the ligand X", "about": "These values are gathered from the members' own records, and the series may have further members that aren't given here. A pair of members is compared in the methods that have both. The methods disagree on it if two put it in opposite orders, each by more than any stated margin, and it's otherwise too close to tell if one is within that margin. Signs are counted likewise. A percentage is null where the mean size is within the margin. Agreement between methods doesn't show that they're right.", "quantities": [{"quantity": "the threshold at 0 K of dissociative attachment, with the electron on what is lost, in eV", "methods_and_checks": ["A threshold is the least energy that an electron has to bring for the parts at rest, with no barrier or resonance calculated, and a negative one means that the step gives out energy. Single points in PySCF, in a triple-zeta basis with diffuse functions (quadruple zeta for CCSD(T)), on ωB97X-D3(BJ) structures, with a shared spin–orbit shift and, unless the value is vertical, zero-point energy. A member may never have been made. Each ion has the lowest form that any start reached. Other isomers weren't searched for, and may lie lower. Thresholds of attachment aren't checked against measurements."], "members": [{"member": "e⁻ + RuHCl2 → RuCl2 + H⁻ (X = H)", "ωB97M-V": 1.48, "PBE0-D3(BJ)": 1.66, "r²SCAN-D4": 1.77, "B2GP-PLYP-D3(BJ)": 1.72, "CCSD(T)": 1.57}, {"member": "e⁻ + RuMeCl2 → RuCl2 + CH3⁻ (X = Me)", "ωB97M-V": 1.79, "PBE0-D3(BJ)": 1.98, "r²SCAN-D4": 2.08, "B2GP-PLYP-D3(BJ)": 1.94, "CCSD(T)": 1.86}, {"member": "e⁻ + RuFCl2 → RuCl2 + F⁻ (X = F)", "note": "In B2GP-PLYP-D3(BJ), RuFCl2 slid away from the electronic state that it started in.", "ωB97M-V": -0.08, "PBE0-D3(BJ)": 0.05, "r²SCAN-D4": 0.41, "B2GP-PLYP-D3(BJ)": -0.12, "CCSD(T)": -0.08}, {"member": "e⁻ + RuCl3 → RuCl2 + Cl⁻ (X = Cl)", "ωB97M-V": -1.29, "PBE0-D3(BJ)": -1.08, "r²SCAN-D4": -0.78, "B2GP-PLYP-D3(BJ)": -1.09, "CCSD(T)": -1.19}, {"member": "e⁻ + RuCl2Br → RuCl2 + Br⁻ (X = Br)", "ωB97M-V": -1.49, "PBE0-D3(BJ)": -1.27, "r²SCAN-D4": -0.99, "B2GP-PLYP-D3(BJ)": -1.23, "CCSD(T)": -1.38}, {"member": "e⁻ + RuCl2(NH2) → RuCl2 + NH2⁻ (X = NH2, amido)", "ωB97M-V": 1.51, "PBE0-D3(BJ)": 1.63, "r²SCAN-D4": 1.75, "B2GP-PLYP-D3(BJ)": 1.67, "CCSD(T)": 1.48}, {"member": "e⁻ + RuCl2(OH) → RuCl2 + OH⁻ (X = OH, hydroxo)", "note": "The doublet of RuCl2(OH) lies too close to its quartet to be sure of its spin.", "ωB97M-V": 0.7, "PBE0-D3(BJ)": 0.87, "r²SCAN-D4": 1.15, "B2GP-PLYP-D3(BJ)": 0.73, "CCSD(T)": 0.68}], "agreement": {"margin": 0.05, "all methods": {"on_each_member's_sign": {"agree": 6, "disagree": 1}, "on_each_pair's_order": {"agree": 20, "disagree": 0, "too_close_to_tell": 1}}, "PBE0-D3(BJ) against ωB97M-V": {"on_each_member's_sign": {"agree": 6, "disagree": 0, "too_close_to_tell": 1}, "on_each_pair's_order": {"agree": 20, "disagree": 0, "too_close_to_tell": 1}, "mean_difference": 0.174, "mean_absolute_difference_as_percent_of_the_mean_size": 14.6, "mean_absolute_difference_in_changes_between_members_as_percent_of_their_mean_size": 2.8}, "r²SCAN-D4 against ωB97M-V": {"on_each_member's_sign": {"agree": 6, "disagree": 1}, "on_each_pair's_order": {"agree": 20, "disagree": 0, "too_close_to_tell": 1}, "mean_difference": 0.396, "mean_absolute_difference_as_percent_of_the_mean_size": 33.2, "mean_absolute_difference_in_changes_between_members_as_percent_of_their_mean_size": 8.4}, "B2GP-PLYP-D3(BJ) against ωB97M-V": {"on_each_member's_sign": {"agree": 7, "disagree": 0}, "on_each_pair's_order": {"agree": 20, "disagree": 0, "too_close_to_tell": 1}, "mean_difference": 0.143, "mean_absolute_difference_as_percent_of_the_mean_size": 12.9, "mean_absolute_difference_in_changes_between_members_as_percent_of_their_mean_size": 8.1}, "CCSD(T) against ωB97M-V": {"on_each_member's_sign": {"agree": 7, "disagree": 0}, "on_each_pair's_order": {"agree": 20, "disagree": 0, "too_close_to_tell": 1}, "mean_difference": 0.0457, "mean_absolute_difference_as_percent_of_the_mean_size": 5.0, "mean_absolute_difference_in_changes_between_members_as_percent_of_their_mean_size": 4.4}}}, {"quantity": "the threshold at 0 K of dissociative ionisation, in eV", "methods_and_checks": ["A threshold is the least energy that an electron has to bring for the parts at rest, with no barrier or resonance calculated, and a negative one means that the step gives out energy. Single points in PySCF, in a triple-zeta basis with diffuse functions (quadruple zeta for CCSD(T)), on ωB97X-D3(BJ) structures, with a shared spin–orbit shift and, unless the value is vertical, zero-point energy. A member may never have been made. Each ion has the lowest form that any start reached. Other isomers weren't searched for, and may lie lower. The check that follows covers only the members that are marked as within it. On 16 measured thresholds of dissociative ionisation (of halomethanes, three hydrides and three carbonyls), ωB97M-V is off by a mean of 0.25 eV (2.1%), which passes the limit of 3% that was set beforehand, as do its trends."], "members": [{"member": "e⁻ + RuHCl2 → RuCl2⁺ + H + 2 e⁻ (X = H)", "ωB97M-V": 12.02, "PBE0-D3(BJ)": 11.89, "r²SCAN-D4": 11.88, "B2GP-PLYP-D3(BJ)": 11.87, "CCSD(T)": 12.07}, {"member": "e⁻ + RuMeCl2 → RuCl2⁺ + CH3 + 2 e⁻ (X = Me)", "ωB97M-V": 11.62, "PBE0-D3(BJ)": 11.56, "r²SCAN-D4": 11.38, "B2GP-PLYP-D3(BJ)": 11.54, "CCSD(T)": 11.69}, {"member": "e⁻ + RuFCl2 → RuCl2⁺ + F + 2 e⁻ (X = F)", "note": "In B2GP-PLYP-D3(BJ), RuFCl2 slid away from the electronic state that it started in.", "ωB97M-V": 13.03, "PBE0-D3(BJ)": 12.92, "r²SCAN-D4": 13.13, "B2GP-PLYP-D3(BJ)": 12.88, "CCSD(T)": 13.04}, {"member": "e⁻ + RuCl3 → RuCl2⁺ + Cl + 2 e⁻ (X = Cl)", "ωB97M-V": 12.07, "PBE0-D3(BJ)": 12.09, "r²SCAN-D4": 12.22, "B2GP-PLYP-D3(BJ)": 12.06, "CCSD(T)": 12.11}, {"member": "e⁻ + RuCl2Br → RuCl2⁺ + Br + 2 e⁻ (X = Br)", "ωB97M-V": 11.52, "PBE0-D3(BJ)": 11.64, "r²SCAN-D4": 11.77, "B2GP-PLYP-D3(BJ)": 11.65, "CCSD(T)": 11.66}, {"member": "e⁻ + RuCl2(NH2) → RuCl2⁺ + NH2 + 2 e⁻ (X = NH2, amido)", "ωB97M-V": 11.96, "PBE0-D3(BJ)": 11.83, "r²SCAN-D4": 11.71, "B2GP-PLYP-D3(BJ)": 11.96, "CCSD(T)": 11.98}, {"member": "e⁻ + RuCl2(OH) → RuCl2⁺ + OH + 2 e⁻ (X = OH, hydroxo)", "note": "The doublet of RuCl2(OH) lies too close to its quartet to be sure of its spin.", "ωB97M-V": 12.18, "PBE0-D3(BJ)": 12.09, "r²SCAN-D4": 12.19, "B2GP-PLYP-D3(BJ)": 12.11, "CCSD(T)": 12.24}], "agreement": {"margin": 0.05, "all methods": {"on_each_member's_sign": {"agree": 7, "disagree": 0}, "on_each_pair's_order": {"agree": 16, "disagree": 3, "too_close_to_tell": 2}}, "PBE0-D3(BJ) against ωB97M-V": {"on_each_member's_sign": {"agree": 7, "disagree": 0}, "on_each_pair's_order": {"agree": 18, "disagree": 1, "too_close_to_tell": 2}, "mean_difference": -0.0543, "mean_absolute_difference_as_percent_of_the_mean_size": 0.8, "mean_absolute_difference_in_changes_between_members_as_percent_of_their_mean_size": 19.1}, "r²SCAN-D4 against ωB97M-V": {"on_each_member's_sign": {"agree": 7, "disagree": 0}, "on_each_pair's_order": {"agree": 17, "disagree": 2, "too_close_to_tell": 2}, "mean_difference": -0.0171, "mean_absolute_difference_as_percent_of_the_mean_size": 1.4, "mean_absolute_difference_in_changes_between_members_as_percent_of_their_mean_size": 43.7}, "B2GP-PLYP-D3(BJ) against ωB97M-V": {"on_each_member's_sign": {"agree": 7, "disagree": 0}, "on_each_pair's_order": {"agree": 17, "disagree": 2, "too_close_to_tell": 2}, "mean_difference": -0.0471, "mean_absolute_difference_as_percent_of_the_mean_size": 0.7, "mean_absolute_difference_in_changes_between_members_as_percent_of_their_mean_size": 21.0}, "CCSD(T) against ωB97M-V": {"on_each_member's_sign": {"agree": 7, "disagree": 0}, "on_each_pair's_order": {"agree": 19, "disagree": 0, "too_close_to_tell": 2}, "mean_difference": 0.0557, "mean_absolute_difference_as_percent_of_the_mean_size": 0.5, "mean_absolute_difference_in_changes_between_members_as_percent_of_their_mean_size": 8.9}}}, {"quantity": "the threshold at 0 K of dissociative attachment, with the electron on what remains, in eV", "methods_and_checks": ["A threshold is the least energy that an electron has to bring for the parts at rest, with no barrier or resonance calculated, and a negative one means that the step gives out energy. Single points in PySCF, in a triple-zeta basis with diffuse functions (quadruple zeta for CCSD(T)), on ωB97X-D3(BJ) structures, with a shared spin–orbit shift and, unless the value is vertical, zero-point energy. A member may never have been made. Each ion has the lowest form that any start reached. Other isomers weren't searched for, and may lie lower. Thresholds of attachment aren't checked against measurements."], "members": [{"member": "e⁻ + RuHCl2 → RuCl2⁻ + H (X = H)", "ωB97M-V": -0.49, "PBE0-D3(BJ)": -0.24, "r²SCAN-D4": -0.02, "B2GP-PLYP-D3(BJ)": -0.45, "CCSD(T)": -0.36}, {"member": "e⁻ + RuMeCl2 → RuCl2⁻ + CH3 (X = Me)", "ωB97M-V": -0.9, "PBE0-D3(BJ)": -0.57, "r²SCAN-D4": -0.52, "B2GP-PLYP-D3(BJ)": -0.78, "CCSD(T)": -0.74}, {"member": "e⁻ + RuFCl2 → RuCl2⁻ + F (X = F)", "note": "In B2GP-PLYP-D3(BJ), RuFCl2 slid away from the electronic state that it started in.", "ωB97M-V": 0.51, "PBE0-D3(BJ)": 0.79, "r²SCAN-D4": 1.23, "B2GP-PLYP-D3(BJ)": 0.56, "CCSD(T)": 0.61}, {"member": "e⁻ + RuCl3 → RuCl2⁻ + Cl (X = Cl)", "ωB97M-V": -0.45, "PBE0-D3(BJ)": -0.03, "r²SCAN-D4": 0.32, "B2GP-PLYP-D3(BJ)": -0.26, "CCSD(T)": -0.32}, {"member": "e⁻ + RuCl2Br → RuCl2⁻ + Br (X = Br)", "ωB97M-V": -1.0, "PBE0-D3(BJ)": -0.48, "r²SCAN-D4": -0.13, "B2GP-PLYP-D3(BJ)": -0.67, "CCSD(T)": -0.77}, {"member": "e⁻ + RuCl2(NH2) → RuCl2⁻ + NH2 (X = NH2, amido)", "ωB97M-V": -0.56, "PBE0-D3(BJ)": -0.3, "r²SCAN-D4": -0.19, "B2GP-PLYP-D3(BJ)": -0.36, "CCSD(T)": -0.45}, {"member": "e⁻ + RuCl2(OH) → RuCl2⁻ + OH (X = OH, hydroxo)", "note": "The doublet of RuCl2(OH) lies too close to its quartet to be sure of its spin.", "ωB97M-V": -0.34, "PBE0-D3(BJ)": -0.03, "r²SCAN-D4": 0.29, "B2GP-PLYP-D3(BJ)": -0.2, "CCSD(T)": -0.2}], "agreement": {"margin": 0.05, "all methods": {"on_each_member's_sign": {"agree": 4, "disagree": 2, "too_close_to_tell": 1}, "on_each_pair's_order": {"agree": 16, "disagree": 3, "too_close_to_tell": 2}}, "PBE0-D3(BJ) against ωB97M-V": {"on_each_member's_sign": {"agree": 5, "disagree": 0, "too_close_to_tell": 2}, "on_each_pair's_order": {"agree": 18, "disagree": 1, "too_close_to_tell": 2}, "mean_difference": 0.339, "mean_absolute_difference_as_percent_of_the_mean_size": 55.8, "mean_absolute_difference_in_changes_between_members_as_percent_of_their_mean_size": 20.5}, "r²SCAN-D4 against ωB97M-V": {"on_each_member's_sign": {"agree": 4, "disagree": 2, "too_close_to_tell": 1}, "on_each_pair's_order": {"agree": 17, "disagree": 2, "too_close_to_tell": 2}, "mean_difference": 0.601, "mean_absolute_difference_as_percent_of_the_mean_size": 99.1, "mean_absolute_difference_in_changes_between_members_as_percent_of_their_mean_size": 43.9}, "B2GP-PLYP-D3(BJ) against ωB97M-V": {"on_each_member's_sign": {"agree": 7, "disagree": 0}, "on_each_pair's_order": {"agree": 18, "disagree": 2, "too_close_to_tell": 1}, "mean_difference": 0.153, "mean_absolute_difference_as_percent_of_the_mean_size": 25.2, "mean_absolute_difference_in_changes_between_members_as_percent_of_their_mean_size": 21.5}, "CCSD(T) against ωB97M-V": {"on_each_member's_sign": {"agree": 7, "disagree": 0}, "on_each_pair's_order": {"agree": 19, "disagree": 0, "too_close_to_tell": 2}, "mean_difference": 0.143, "mean_absolute_difference_as_percent_of_the_mean_size": 23.5, "mean_absolute_difference_in_changes_between_members_as_percent_of_their_mean_size": 8.7}}}]}